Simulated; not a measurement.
{"material": "amorphous Si₂N₂O", "defect": "Ta in place of Si", "method": "These results are calculated by density functional theory, in the hybrid HSE06 unless a key names another functional. The film is modelled by 6 periodic cells, with no surface, which were chosen from 32 for a low energy, a wide gap and few dangling bonds. First the learned potential PET-MAD-S 1.6 quenched 1 from the melt at about 60 K/ps, with springs to keep hot anions from pairing; learned NEP potentials quenched 5 from the melt at about 4 K/ps and a chosen density, with springs against gas molecules, and the learned PET-MAD-S 1.6 annealed those. r²SCAN then aged each by keeping whichever of over 100 local disturbances lowered it, and r²SCAN+rVV10 relaxed it to zero stress. Plain r²SCAN then relaxed its atoms once more. Each site is a random Si atom of a cell. The film only relaxes about the defect, and isn't melted or annealed with it, so an impurity that was there during growth may be bonded otherwise. Our plane-wave PAW DFT code relaxed each charge at fixed volume and spin, first in r²SCAN (500 eV) from distorted starts and from the neighbouring charges' structures, and then in HSE06 (450 eV) from the best of those, at the k-point (¼, ¼, ¼), with Γ too for the band edges. Spin–orbit coupling and zero-point motion are left out. Charged cells have Kumagai and Oba's correction, and vertical levels that of Gake et al., both in our own code, with the film's dielectric constants from perturbation theory in r²SCAN, at Γ in one to three of its cells.", "known_error": "In our tests, mostly on vacancies, H and main-group guests in oxides and nitrides, a site's thermodynamic level in HSE06 moved by 0.05 eV in VASP at the same structures (root mean square), by 0.2 in a cell four times as large, and by 0.2 with 60% more starts, which moved a mean of six sites by 0.1. Most hardly moved, and a few by 1 eV or more. Those starts moved HSE06's vertical levels by 0.4 eV, and formation energies in both HSE06 and r²SCAN by 0.2, apart from two sites in Si₃N₄. Where we compared them, HSE06's gaps of such cells lay from about 1.5 eV under measured ones (SiO₂ and AlN) to about 1 over (Nb₂O₅), so whether a level near an edge is in a real film's gap isn't settled.", "check_against_measurements": "We found no measured level of an identified defect in an amorphous nitride. In HSE06, eleven vertical levels in amorphous oxides were 0.9 eV from measured absorption, photoemission and detrapping energies (root mean square), which misses our bar of 0.6, though an absorption also has the attraction that these leave out. The error in a change was 1.2 eV, against 2.1 for predicting none. HSE06's thermodynamic levels in two silicate glasses failed against redox potentials in melts: under 80% of pairs were in order, and changes were worse than predicting none. A melt compensates each charge and these cells don't, and the errors follow the defect's charge, by about 1 eV for each unit.", "definitions": "A level is the Fermi level at which two relaxed charges are equal in energy, whatever barrier lies between them. A vertical level keeps the atoms of its first charge, and has no attraction between electron and hole. Each method's edges are its own highest filled and lowest empty levels of the same cell with nothing added. They can be tail states, and they and the film's own traps can lie on the miscoordinated atoms that a fast quench leaves. U is the level at which a charge gains an electron less that at which it loses one. It is given only at sites where every carrier is on or beside the defect, and the spin on the Ta changes in both steps with no bond between anions made or broken, so its mean needn't be the difference of the mean levels. A carrier counts as spread if under about half of it lies in a sphere of 15 atoms' volume. So small a cell can't hold a shallow, hydrogen-like state. A state with no unpaired electron is spin-restricted. Each method has its own state of each charge, which is the lowest that it found, except that one with a spread carrier has to be 0.7 eV lower to count, and one with a carrier trapped elsewhere 0.5 eV. Charges that weren't tried can be lower, as the film itself can trap further carriers. A bond is any contact within 0.45 Å of the covalent radii's sum that no third atom bridges at over 80°. Formation energies have the Fermi level at the method's own valence edge, and exchange atoms with bcc Ta and Si. They leave out what the glass itself gained, where undoing the defect shows a gain. If the Ta held all the change, its formal valence would be the charge plus 4. An atom's spin or share is that in its Voronoi cell.", "charges_tried": ["+1", "0", "−1"], "site": "1 of 6", "place_angstrom": [1.23, 8.39, 3.25], "bonds_of_the_Si_that_was_there_in_r2scan": "N at 1.69, N at 1.70, N at 1.73, N at 1.75 Å", "the_host_cells_atoms_by_number_of_bonds_in_r2scan": {"N": {"3": 44}, "O": {"2": 22}, "Si": {"4": 44}}, "structure_before_relaxing_made_from_the_r2scan_host": {"lattice_angstrom": [[11.022, -0.137, 0.061], [-0.137, 10.921, 0.035], [0.061, 0.035, 10.791]], "positions_angstrom": {"N1": [3.45, 0.89, 3.95], "N2": [7.99, 3.3, 9.17], "N3": [1.53, 9.65, 4.34], "N4": [6.12, 5.06, 7.89], "N5": [3.49, 0.44, 9.02], "N6": [10.26, 2.83, 3.14], "N7": [5.55, 7.4, 6.23], "N8": [6.37, 1.04, 4.39], "N9": [5.03, 4.61, 10.49], "N10": [3.64, 9.05, 10.58], "N11": [4.93, 0.68, 6.58], "N12": [4.88, 2.7, 8.5], "N13": [4.54, 2.79, 2.05], "N14": [6.62, 2.12, 0.44], "N15": [1.38, 8.79, 1.58], "N16": [0.16, 9.2, 6.72], "N17": [6.08, 4.74, 2.17], "N18": [4.64, 6.94, 9.14], "N19": [0.5, 1.02, 10.42], "N20": [4.67, 9.4, 4.94], "N21": [1.73, 7.89, 9.53], "N22": [10.86, 1.03, 7.78], "N23": [0.22, 6.28, 5.93], "N24": [6.95, 2.76, 6.6], "N25": [2.53, 2.38, 7.16], "N26": [7.3, 9.43, 4.46], "N27": [10.36, 9.59, 9.31], "N28": [8.84, 5.11, 7.34], "N29": [10.56, 7.89, 3.03], "N30": [3.05, 0.75, 0.91], "N31": [2.53, 7.8, 6.18], "N32": [8.3, 6.75, 2.13], "N33": [10.37, 7.36, 0.24], "N34": [9.1, 0.98, 10.05], "N35": [9.21, 7.87, 5.26], "N36": [0.75, 1.43, 5.12], "N37": [8.6, 5.72, 10.04], "N38": [2.05, 6.96, 3.7], "N39": [0.64, 3.85, 7.04], "N40": [9.26, 0.19, 4.24], "N41": [9.79, 4.44, 0.94], "N42": [3.1, 6.57, 0.95], "N43": [4.09, 9.12, 7.78], "N44": [10.11, 7.2, 8.21], "O45": [8.88, 10.09, 6.84], "O46": [9.87, 9.85, 1.2], "O47": [10.54, 3.34, 9.5], "O48": [2.37, 10.61, 6.56], "O49": [6.84, 0.93, 8.58], "O50": [6.06, 7.17, 3.55], "O51": [3.49, 4.93, 3.18], "O52": [5.25, 3.57, 4.64], "O53": [3.29, 4.76, 8.22], "O54": [2.64, 5.07, 5.75], "O55": [0.96, 5.16, 2.22], "O56": [7.74, 3.3, 3.99], "O57": [2.48, 2.73, 9.91], "O58": [1.22, 2.88, 1.32], "O59": [0.76, 0.7, 2.84], "O60": [7.61, 0.08, 2.02], "O61": [5.17, 0.2, 2.26], "O62": [9.73, 3.52, 5.61], "O63": [5.55, 10.76, 10.72], "O64": [5.86, 6.99, 0.84], "O65": [9.43, 5.41, 3.97], "O66": [7.38, 7.38, 8.23], "Si67": [5.92, 6.76, 7.84], "Si68": [9.25, 3.81, 4.11], "Si69": [10.39, 4.69, 6.56], "Si70": [5.65, 3.52, 0.91], "Si71": [5.9, 1.73, 7.52], "Si72": [6.59, 2.67, 4.93], "Si73": [6.59, 6.4, 2.18], "Si74": [6.31, 0.56, 1.16], "Si75": [4.82, 4.06, 3.15], "Si76": [1.79, 0.45, 4.12], "Si77": [10.37, 7.54, 6.53], "Si78": [-0.01, 8.1, 9.4], "Si79": [3.89, 10.71, 10.58], "Si80": [7.62, 0.06, 3.66], "Si81": [3.29, 2.1, 8.67], "Si82": [8.79, 9.6, 5.28], "Si83": [3.92, 1.23, 2.32], "Si84": [9.26, 6.14, 0.75], "Si85": [4.81, 4.37, 8.78], "Si86": [4.87, 0.24, 4.88], "Si87": [9.22, 4.12, 10.12], "Si88": [6.03, 8.3, 4.73], "Si89": [10.08, 10.69, 10.61], "Si90": [1.87, 6.44, 5.35], "Si91": [4.15, 8.36, 6.25], "Si92": [1.65, 9.28, 5.99], "Si93": [9.28, 7.0, 3.66], "Si94": [0.86, 2.12, 6.69], "Si95": [7.5, 4.04, 7.65], "Si96": [10.61, 1.26, 3.86], "Si97": [2.34, 4.12, 7.06], "Si98": [3.67, 10.72, 7.55], "Si99": [4.69, 6.29, 10.82], "Si100": [10.53, 1.73, 9.34], "Si101": [10.69, 8.48, 1.47], "Si102": [2.33, 8.04, 0.41], "Si103": [8.66, 6.42, 8.5], "Si104": [7.6, 1.76, 9.76], "Si105": [0.05, 3.86, 1.82], "Si106": [10.28, 10.24, 7.7], "Si107": [1.76, 1.75, 0.3], "Si108": [2.42, 5.86, 2.42], "Si109": [3.47, 8.23, 9.07], "Ta110": [1.23, 8.39, 3.25]}}, "gap_in_hse06_ev": 5.14, "gap_in_r2scan_ev": 4.16, "levels": [{"charges": "+1/0", "above_valence_edge_in_hse06_ev": 2.63, "below_conduction_edge_in_hse06_ev": 2.51, "above_valence_edge_in_r2scan_ev": 2.03}, {"charges": "0/−1", "above_valence_edge_in_hse06_ev": 3.76, "below_conduction_edge_in_hse06_ev": 1.38, "above_valence_edge_in_r2scan_ev": 2.94}], "vertical_levels": [{"from_charge": "+1", "to_charge": "0", "above_valence_edge_in_hse06_ev": 3.52, "below_conduction_edge_in_hse06_ev": 1.62}, {"from_charge": "0", "to_charge": "+1", "above_valence_edge_in_hse06_ev": 1.76, "below_conduction_edge_in_hse06_ev": 3.37}, {"from_charge": "0", "to_charge": "−1", "above_valence_edge_in_hse06_ev": 4.86, "below_conduction_edge_in_hse06_ev": 0.27}, {"from_charge": "−1", "to_charge": "0", "above_valence_edge_in_hse06_ev": 1.26, "below_conduction_edge_in_hse06_ev": 3.87}], "u_by_charge_in_hse06_ev": {"0": 1.13}, "states_in_hse06": [{"charge": "+1", "unpaired_electrons": 0, "lowest_of_the_charges_tried_at_fermi_levels": "below 2.63 eV", "formation_energy_in_r2scan_ev": 0.75, "correction_included_in_hse06_ev": 0.46, "bonds_of_the_added_Ta": "N at 1.88, N at 1.89, N at 1.91, N at 1.94 Å", "unpaired_electrons_tried_in_either_method": [0], "starts": {"HSE06": 1, "r²SCAN": 6}, "largest_force_ev_per_angstrom": 0.047, "relaxed_positions_of_atoms_that_moved_over_0.15_angstrom": {"N3": [1.55, 9.85, 4.48], "N15": [1.32, 8.88, 1.33], "O48": [2.33, 10.65, 6.71], "Si76": [1.82, 0.63, 4.21], "Si102": [2.29, 7.98, 0.28], "Ta110": [1.37, 8.49, 3.2]}}, {"charge": "0", "unpaired_electrons": 1, "carriers": "on or beside the defect", "lowest_of_the_charges_tried_at_fermi_levels": "above 2.63 eV and below 3.76 eV", "formation_energy_in_r2scan_ev": 2.77, "bonds_of_the_added_Ta": "N at 1.90, N at 1.90, N at 2.01, N at 2.03 Å", "atoms_with_most_spin": [{"atom": "Ta110", "spin": 0.66}], "unpaired_electrons_tried_in_either_method": [1], "starts": {"HSE06": 1, "r²SCAN": 9}, "largest_force_ev_per_angstrom": 0.046, "relaxed_positions_of_atoms_that_moved_over_0.15_angstrom": {"N1": [3.51, 1.03, 3.99], "N3": [1.67, 9.92, 4.51], "N15": [1.28, 8.87, 1.34], "N36": [0.76, 1.59, 5.16], "N38": [2.16, 6.76, 3.74], "O48": [2.28, 10.64, 6.83], "O51": [3.47, 4.78, 3.09], "Si76": [1.86, 0.67, 4.2], "Ta110": [1.45, 8.47, 3.3]}}, {"charge": "−1", "unpaired_electrons": 0, "carriers": "on or beside the defect", "lowest_of_the_charges_tried_at_fermi_levels": "above 3.76 eV", "formation_energy_in_r2scan_ev": 5.71, "correction_included_in_hse06_ev": 0.08, "bonds_of_the_added_Ta": "N at 1.91, N at 1.92, N at 2.02, N at 2.05 Å", "other_minima": [{"uncorrected_energy_over_this_in_hse06_ev": 0.4, "unpaired_electrons": 2, "carriers": "some trapped elsewhere in the film"}], "unpaired_electrons_tried_in_either_method": [0, 2], "starts": {"HSE06": 2, "r²SCAN": 15}, "largest_force_ev_per_angstrom": 0.016, "relaxed_positions_of_atoms_that_moved_over_0.15_angstrom": {"N3": [1.66, 9.9, 4.49], "N15": [1.29, 8.91, 1.23], "N16": [0.07, 9.24, 6.6], "N21": [1.67, 7.88, 9.01], "N29": [10.61, 7.84, 2.89], "N36": [0.75, 1.59, 5.14], "N38": [2.09, 6.74, 3.72], "O48": [2.3, 10.63, 6.81], "O51": [3.44, 4.74, 3.16], "Si76": [1.85, 0.65, 4.2], "Si101": [10.68, 8.43, 1.31], "Si102": [2.86, 8.27, 1.14], "Si109": [3.3, 8.15, 9.11], "Ta110": [1.53, 8.5, 3.19]}}]}